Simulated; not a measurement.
{"formula": "C16H20CoN14S2", "space_group": "P-1", "property": "magnetic ground state among collinear orders", "method": {"name": "r²SCAN+rVV10", "program": "dft", "known_error": "On insulators without a U in our tests, it told rightly whether a magnet has a net moment or is an antiferromagnet in 124 of 135, missed measured ordered moments by 0.4 μB on average, and gave an order to 9 of 22 that really have none. Its competing phases and elements may have used any of our builds. Put on one zero, their energies agreed within 0.13 meV per atom in nine of ten, but about one magnetic run in fifty ended in another state."}, "notes": ["The moments are spins alone, and a site's is that within a sphere whose radius is about 0.4 of its atom's shortest bond.", "A label such as N5 counts that element's sites, in the structure's order.", "Without a U, the gap in r²SCAN+rVV10 of a compound with moments on an open d shell can be several times too narrow."], "caution": "Some of these results are doubtful; see the notes after them.", "values": {"magnetic_order": "ferromagnetic", "kind_of_order_is_decided_in_this_method": false, "net_moment_μB_per_formula_unit": 3.0, "magnetisation_T": 0.065, "site_moments_μB": {"Co": 2.55, "N5": 0.03}}, "structure": {"cell": {"a": 7.621, "b": 8.344, "c": 9.677, "alpha": 77.61, "beta": 72.36, "gamma": 67.26}, "sites": [["Co", "1a", 0, 0, 0], ["C", "2i", 0.1395, 0.3248, 0.8618], ["C", "2i", 0.168, 0.0296, 0.2464], ["C", "2i", 0.1742, 0.1763, 0.6977], ["C", "2i", 0.2267, 0.4906, 0.4013], ["C", "2i", 0.3408, 0.69, 0.8479], ["C", "2i", 0.3516, 0.3383, 0.4877], ["C", "2i", 0.3507, 0.5466, 0.2577], ["C", "2i", 0.4632, 0.7916, 0.9624], ["N", "2i", 0.082, 0.0702, 0.1543], ["N", "2i", 0.1041, 0.1859, 0.8404], ["N", "2i", 0.2255, 0.4013, 0.741], ["N", "2i", 0.2469, 0.3044, 0.6374], ["N", "2i", 0.2915, 0.8144, 0.9323], ["N", "2i", 0.3865, 0.339, 0.0976], ["N", "2i", 0.4678, 0.4022, 0.1702], ["H", "2i", 0.1076, 0.365, 0.9682], ["H", "2i", 0.1157, 0.4535, 0.3798], ["H", "2i", 0.1529, 0.6038, 0.4633], ["H", "2i", 0.1729, 0.0825, 0.6368], ["H", "2i", 0.2448, 0.6631, 0.8009], ["H", "2i", 0.2571, 0.6481, 0.1938], ["H", "2i", 0.4015, 0.2181, 0.4372], ["H", "2i", 0.4535, 0.5971, 0.2755], ["H", "2i", 0.4806, 0.362, 0.4932], ["H", "2i", 0.4757, 0.8696, 0.0322], ["S", "2i", 0.2912, 0.9674, 0.37]], "relaxed_in": "r²SCAN+rVV10", "starting_structure": "a measured one from the Crystallography Open Database"}, "ground_state": {"method": "r²SCAN+rVV10", "program": "dft", "energy_above_hull_meV_per_atom": 216}, "notes_on_the_results": {"notes": ["Its volume ends 6% smaller than in the measured structure from which it began. The calculation leaves out thermal and zero-point expansion.", "The magnetic order is undecided, since the lowest states are too close to rank with confidence. One of them has opposed spins and no net moment, and the values are for another. The spins lie 7.6 Å or more apart and hardly couple, so they would be paramagnetic at all but the lowest temperatures.", "This is the lowest state found from nine collinear starts. With the full k-points, and relaxed only where that promised a gain, the best other state, in which the share of Co–Co pairs that are opposed is none at 7.62 Å, all at 8.34 Å and all at 9.68 Å, lies within 0.1 meV per Co of it.", "Other spin states of Co were relaxed from the one that is given, of a net 3 μB per Co, with any net moment held. They kept its symmetry, so another distortion could lower them. The state of 1 μB lies 85 meV per Co higher."]}}